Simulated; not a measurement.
{"formula": "HfReSi", "space_group": "P-62m", "property": "vacancy", "of": {"defect": "Hf vacancy", "charge": 0}, "method": {"name": "r²SCAN supercell, relaxed in a fixed cell", "program": "dft", "known_error": "In 25 pure metals the vacancy's energy was 0.3 eV from the measured one on average and up to 1.1 eV off; no alloy or metallic compound was checked, and of magnetic compounds only two oxides, whose O vacancies were 0.3 and 0.9 eV too high."}, "notes": ["It is in a supercell of 54 atoms that repeats every 9.7 Å.", "In the compound the chemical potential of Hf is at most its element's, and wherever it is lower, the vacancy costs less by as much.", "The values leave out spin–orbit coupling."], "values": {"formation_energy_with_its_atom_put_in_its_element_eV": 5.54, "the_same_with_no_atom_moved_eV": 5.96, "element_as": "hcp Hf (space group P6_3/mmc)", "change_of_net_moment_muB": 0.0}, "structure": {"cell": {"a": 6.936, "c": 3.382}, "sites": [["Hf", "3f", 0.4027, 0, 0], ["Re", "3g", 0.7445, 0, 0.5], ["Si", "1a", 0, 0, 0], ["Si", "2d", "1/3", "2/3", 0.5]], "relaxed_in": "r²SCAN", "starting_structure": "a calculated one from the Materials Project"}, "ground_state": {"method": "r²SCAN", "program": "dft", "energy_above_hull_meV_per_atom": 0, "magnetic_order": "none"}, "notes_on_the_results": {"notes": ["Relaxing moves the nearest atoms: 5 Si by 0.16 Å inwards on average; 6 Re by 0.02 Å outwards.", "A learned potential (PET-OMat) gave DFT its first guess, and found no other low minimum by pushing the atoms around this vacancy."]}, "run_times": {"this_property": ["The learned potential PET-OMat, relaxations of a supercell with a vacancy (53 atoms, 1 defect position): 22 s on 16 vCPUs (AMD EPYC).", "r²SCAN relaxation in a fixed cell, 2 runs (3×3×3 k-mesh): 58 s (54 atoms, 5 steps) and 65 s (53 atoms, 6 steps) on 16 vCPUs (AMD EPYC).", "r²SCAN single point, 5 runs: from 36 s (53 atoms, 3×3×3 k-mesh) to 3.7 min (53 atoms, 175 k-points) on 16 vCPUs (AMD EPYC), summing to 8.1 min.", "r²SCAN single point (9 atoms, 162 k-points): 11 s on 4 vCPUs (AMD EPYC).", "Together these used 2.8 vCPU-hours.", "Its runs, timed or not, include those on the perfect crystal, but not any shared ones behind its element's energy."]}}